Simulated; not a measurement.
{"formula": "Cd4TeSe2S", "space_group": "I-42m", "property": "infrared spectrum", "method": {"name": "r²SCAN+rVV10, from the harmonic vibrations at Γ and the Born charges, with the response to a field in r²SCAN", "program": "dft", "known_error": "In our tests of r²SCAN on 200 measured infrared and Raman lines of 41 crystals, half of the frequencies were within 1.6% and nine in ten within 7%, soft ones worst, but no intensity was compared with a measurement."}, "notes": ["By symmetry, the optical modes are 2A1 + 2B1, seen in Raman spectra alone; 4B2 + 6E, seen in both Raman and infrared spectra; and A2, seen in neither.", "Only a few kinds of bond are examined in naming a mode's motion, so it may also stretch others.", "The lines are at their harmonic, transverse frequencies. Stability away from Γ wasn't calculated. Intensities are areas, averaged over directions and for a mole of the formula as it's written. A relative one has the largest as 100, and is null where symmetry forbids the line. Brackets give the direction of the field that is absorbed. Only the main shares of the kinetic energy are given.", "The values leave out spin–orbit coupling.", "The remaining notes are on the crystal's structure and ground state.", "Without spin–orbit coupling, a narrow gap in r²SCAN+rVV10 of a compound of Sb, Te, Hg or Tl can be too wide as well as too narrow.", "With spin–orbit coupling a gap in r²SCAN+rVV10 is usually too narrow, so it needn't be nearer the real one than the gap without."], "caution": "Some of these results are doubtful; see the notes after them.", "values": {"infrared_active_lines": 10, "strongest_line_cm-1": 173, "its_intensity_km_per_mol": 417, "total_intensity_km_per_mol": 1570, "highest_polar_longitudinal_frequency_cm-1": 285, "lines": [{"frequency_cm-1": 39, "symmetry": "E (⊥ c)", "relative_intensity": 0, "raman_active": true, "kinetic_energy": "Cd 70%, Te 17%"}, {"frequency_cm-1": 52, "symmetry": "E (⊥ c)", "relative_intensity": 0, "raman_active": true, "kinetic_energy": "Cd 81%"}, {"frequency_cm-1": 58, "symmetry": "B1", "relative_intensity": null, "raman_active": true, "kinetic_energy": "Cd 74%, Se 26%"}, {"frequency_cm-1": 61, "symmetry": "B2 (∥ c)", "relative_intensity": 0, "raman_active": true, "kinetic_energy": "Cd 71%, Te 23%"}, {"frequency_cm-1": 127, "symmetry": "A1", "relative_intensity": null, "raman_active": true, "kinetic_energy": "Cd 100%"}, {"frequency_cm-1": 128, "symmetry": "A2", "relative_intensity": null, "raman_active": false, "kinetic_energy": "Cd 100%", "motion": "stretches Cd–Se"}, {"frequency_cm-1": 143, "symmetry": "A1", "relative_intensity": null, "raman_active": true, "kinetic_energy": "Cd 100%"}, {"frequency_cm-1": 147, "symmetry": "B2 (∥ c)", "relative_intensity": 32, "raman_active": true, "kinetic_energy": "Te 56%, Cd 43%"}, {"frequency_cm-1": 147, "symmetry": "E (⊥ c)", "relative_intensity": 62, "raman_active": true, "kinetic_energy": "Te 59%, Cd 34%"}, {"frequency_cm-1": 170, "symmetry": "B2 (∥ c)", "relative_intensity": 44, "raman_active": true, "kinetic_energy": "Se 77%, Cd 19%", "motion": "stretches Cd–Se"}, {"frequency_cm-1": 173, "symmetry": "E (⊥ c)", "relative_intensity": 100, "raman_active": true, "kinetic_energy": "Se 68%, Cd 28%", "motion": "stretches Cd–Se"}, {"frequency_cm-1": 179, "symmetry": "E (⊥ c)", "relative_intensity": 2, "raman_active": true, "kinetic_energy": "Se 78%, Cd 17%", "motion": "stretches Cd–Se"}, {"frequency_cm-1": 183, "symmetry": "B1", "relative_intensity": null, "raman_active": true, "kinetic_energy": "Se 74%, Cd 26%", "motion": "stretches Cd–Se"}, {"frequency_cm-1": 262, "symmetry": "E (⊥ c)", "relative_intensity": 87, "raman_active": true, "kinetic_energy": "S 87%", "motion": "stretches Cd–S"}, {"frequency_cm-1": 269, "symmetry": "B2 (∥ c)", "relative_intensity": 50, "raman_active": true, "kinetic_energy": "S 90%", "motion": "stretches Cd–S"}]}, "structure": {"cell": {"a": 6.148, "c": 12.239}, "sites": [["Cd", "8i", 0.2318, 0.2318, 0.3734], ["Te", "2a", 0, 0, 0], ["Se", "4d", 0, 0.5, 0.25], ["S", "2b", 0, 0, 0.5]], "relaxed_in": "r²SCAN+rVV10", "starting_structure": "a calculated one from the Alexandria database"}, "ground_state": {"method": "r²SCAN+rVV10", "program": "dft", "energy_above_hull_meV_per_atom": 11, "magnetic_order": "none"}, "notes_on_the_results": {"notes": ["The second strongest line, at 262 cm⁻¹, is 87% as strong as the strongest, so a small error could make them change places.", "The Born charges, as means over directions and each element's atoms, are 2.24 for Cd, −1.89 for Te, −2.27 for Se and −2.53 for S."]}, "run_times": {"this_property": ["r²SCAN+rVV10 finite-difference Γ-point phonons with their ground state (8 atoms, 5×5×5 k-mesh): 73 s on 16 vCPUs (AMD EPYC).", "r²SCAN DFPT permittivity and Born charges with their ground state (8 atoms, 5×5×5 k-mesh, 7×7×7 k-mesh for the density and further k-points of its own for the field's response): 88 s on 16 vCPUs (AMD EPYC).", "Together these used 43 vCPU-minutes."]}}